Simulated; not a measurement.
{"formula": "Bi2O2Se", "space_group": "I4/mmm", "property": "relaxed structure and ground state", "method": {"name": "revPBE", "program": "dft", "in_general": "The crystal is relaxed with density functional theory in a plane-wave PAW code, using revPBE, a GGA functional, with spin. DFT starts from a learned potential's guess (PET-MAD or PET-OMat) where that lies near the starting structure, and from the starting structure too where the guess goes far. A few collinear magnetic orders are tried wherever a moment survives, and the relaxation keeps the starting symmetry unless such an order lowers it. All this is at 0 K, for perfectly ordered crystals, without zero-point energy, spin–orbit coupling, a Hubbard U or long-range dispersion forces.", "caveats": ["Spin–orbit coupling, which is left out, may narrow or close this gap. In our tests on 266 insulators with bismuth, pooled over methods from PBE and r²SCAN to hybrids and G₀W₀, it took 0.45 eV off the gap in the median, and up to 1.7."]}, "values": {"volume_Å3_per_atom": 19.54, "density_g_per_cm3": 8.99, "formation_energy_eV_per_atom": -0.83, "band_gap_eV": 0.39, "least_direct_gap_eV": 1.27, "magnetic_order": "none"}, "structure": {"cell": {"a": 3.95, "c": 12.524}, "sites": [["Bi", "4e", 0, 0, 0.3521], ["O", "4d", 0, 0.5, 0.25], ["Se", "2a", 0, 0, 0]], "relaxed_in": "revPBE", "starting_structure": "a calculated one from the Materials Project", "before_relaxation": {"space_group": "I4/mmm", "cell": {"a": 3.891, "c": 12.249}, "sites": [["Bi", "4e", 0, 0, 0.3527], ["O", "4d", 0, 0.5, 0.25], ["Se", "2a", 0, 0, 0]]}}, "notes_on_the_results": {"notes": ["Relaxed Bi₂O₂Se: space group I4/mmm, 5 atoms in the primitive cell, 19.54 Å³ per atom, 8.99 g/cm³", "Neighbours: Bi has 4 O at 2.35 Å and 4 Se at 3.35 Å. O has 4 Bi at 2.35 Å. Se has 8 Bi at 3.35 Å. The shortest Bi–Bi distance is 3.70 Å.", "Formation energy: −0.830 eV per atom, from rhombohedral Bi (space group R-3m), O₂ molecules and trigonal Se (space group P3_121).", "Magnetism: no moments survive from a start with parallel spins.", "Band gap (revPBE): 0.39 eV, indirect, from a point near k = (0.53, 0, 0) to Γ. The least direct gap is 1.27 eV, at Γ. Spin–orbit coupling, which is left out, may narrow or close this gap. In our tests on 266 insulators with bismuth, pooled over methods from PBE and r²SCAN to hybrids and G₀W₀, it took 0.45 eV off the gap in the median, and up to 1.7. Here k is in the reciprocal axes of the conventional cell."]}, "run_times": {"this_calculation": ["revPBE single point (5 atoms, 100 k-points, spin-polarised): 2 s on 4 vCPUs (AMD EPYC).", "revPBE relaxation, 2 runs (5 atoms): 5 s (400 k-points, 3 steps) and 11 s (243 k-points, 9 steps) on 4 vCPUs (AMD EPYC).", "revPBE single point with band energies, 2 runs (5 atoms, 243 k-points): 2 s (bands at 16 k-points) and 10 s (bands at 128 k-points) on 4 vCPUs.", "Together these used 2.0 vCPU-minutes."]}}